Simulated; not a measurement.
{"reaction": "[SiF₃(OH)₂]⁻ + HF ⇌ [SiF₄(OH)(H₂O)]⁻", "what": "Exchange of hydroxide, oxide or water for HF, to give Si(IV) with 4 × fluoride, at a net charge of −1", "ligand": {"name": "fluoride", "as_a_neutral_molecule": "HF", "SMILES_without_its_movable_protons,_and_with_its_donors_numbered": "[F-:1]"}, "about": "An equilibrium in water at 25 °C and infinite dilution, of the sort that decides what wet etches, cleans and polishes dissolve and keep in solution. A complex here has one central atom, and is given in its lowest form found, with whatever number of bound waters that has. Ions and ligands are crossed to fill series, so many of these species would really precipitate, polymerise or react further, or form too slowly to be seen, and none of that is considered.", "series": ["Exchange of hydroxide, oxide or water for HF, to give M(IV) with 4 × fluoride, at a net charge of −1", "Exchange of hydroxide, oxide or water for L, with a charge of 0, to give Si(IV) with 4 × L, at a net charge of −1", "Exchange of hydroxide, oxide or water for HF, to give Si(IV) with n × fluoride, at a net charge of −1", "Exchange of hydroxide, oxide or water for HF, to give Si(IV) with 4 × fluoride, at a net charge of q"], "method": {"solvent": "There are two models of the water, both inside a continuum. The fuller one gives each solute 12 explicit outer waters, beyond any that are bound to its centre. The other has no outer waters. The continuum has no hydrogen bonds, and hydrates small or highly charged ions too weakly, so without outer waters a reaction that neutralises charge is often too favourable by many powers of ten.", "structures": "The learned potential OrbMol-v2, with a cheap continuum and corrections from DFT, searched the number of bound waters, the donors, the protons' places, the shape and the conformation. The lowest forms were then relaxed in B3LYP-D4 by PySCF, in C-PCM water with SMD's radii, with def2-SVP on H to F, def2-TZVP on heavier atoms (less the main groups' f functions), and diffuse functions on N, chalcogens and halogens. They were ranked by their free energy in ωB97M-V, the main method, less 8 kJ/mol for each bound water, which is our estimate of its gain from outer waters. The lowest was given outer waters, as were any close second and any likely form with one or two more bound waters, which may last only among outer ones. The lowest of those was then taken, by that method and the potential's vibrations, or by DFT's own where those were in doubt. It's used in every method. The model with no outer waters uses the form from which that cluster was begun, which needn't be its own lowest. Except under its clusters, a species is described below as it is with no outer waters.", "outer_waters": "The learned potential searched about 250 arrangements of the outer waters on that form, and B3LYP-D4 relaxed the whole of the likeliest cluster in which the solute keeps its protons and ligands. Its vibrations are from one-sided differences of DFT's forces, less the potential's estimate of their anharmonic error. A solute X has the chemical potential of X(H₂O)₁₂, less that of (H₂O)₁₂ at a twelfth of the liquid's concentration. One minimum so stands for the liquid's many arrangements. Bound waters may come off as it relaxes, which leaves more than 12 outer ones, and those further ones are subtracted at water's own chemical potential. The solute's conformation isn't searched again among the waters, so it may keep an inner hydrogen bond that they would really open. A free ligand, or an ion with only water's ligands, usually has the mean of two or three independent searches. Any CCSD(T) value with outer waters is ωB97M-V's, plus what CCSD(T) changes in the reaction without them, in which each proton is for this counted as H₃O⁺ less H₂O. There is none if a species has another form among the waters.", "free_energies": "All methods share the terms for nuclear motion: a rigid rotor with B3LYP-D4's unscaled harmonic vibrations, from differences of its forces, with Grimme's free-rotor entropy for modes under about 100 cm⁻¹. Small imaginary wavenumbers, which waters' nearly free turns often give, count as real. The terms include the spin's multiplicity and the symmetry number, which for a complex and its clusters is that of its donors on the nearest ideal polyhedron, halved if it's chiral and its ligand isn't. A linear complex has the whole molecule's, if that is larger. Other forms, conformers and orbital degeneracy aren't counted. Solutes are at 1 mol/L, and water is the pure liquid.", "energies": "Final energies are single points by PySCF, in the def2-TZVPD basis with density fitting, in SMD's continuum of water at 25 °C, with SMD18's radii for Br and I and at least 2 Å for each metal. Elements past Kr have def2's scalar-relativistic core potentials, and there is no other relativity, no spin–orbit coupling and no counterpoise correction. The second continuum is C-PCM, with 1.2 times the van der Waals radii (1.32 Å for H, and at least 2.4 Å for metals) and no surface tensions. The values in a vacuum are on the same structures. There most ions with two or more negative charges don't bind their last electrons, which only the basis holds in. CCSD(T) is a composite estimate of its basis limit in a vacuum, with ωB97M-V's solvation energy added: Hartree–Fock in quadruple zeta, MP2's correlation extrapolated from triple and quadruple zeta (both by PySCF), and Psi4's DLPNO-CCSD(T) less its local MP2 in triple zeta, with its normal cut-offs, but for a tight one on pairs and looser ones on triples. The bases are jun-cc-pV(n+d)Z for H, B to F and Al to Cl, cc-pwCVnZ for the d block, and aug-cc-pwCVnZ less its highest diffuse shell for the heavier p block, with core potentials from Cu on. The d block's outer cores and the heavier p block's d shells are correlated, and other cores are frozen. On 14 small reactions of ours, the local approximation was 0.014 eV (0.6% of their mean size) from canonical CCSD(T) on average, and at most 0.04 eV (3%), and bound every complex a little too weakly.", "water": "With outer waters, a water molecule's chemical potential is the step from (H₂O)₁₂ to (H₂O)₁₃, by the means of about 16 searches of each. Without them, it's that of one molecule in the continuum, at 55.34 mol/L.", "properties": "Charges, spins and Wiberg's bond orders are of ωB97M-V's orbitals in SMD, in intrinsic atomic orbitals that are built on the free atoms' Hartree–Fock orbitals. The frontier levels are that calculation's too, where the lowest empty one is often a diffuse state, and the dipole is about the centre of mass.", "tests": "Of 464 species that were searched again with twice the starts, 13 came out over 14 kJ/mol lower with outer waters, which is 2.5 powers of ten in a constant, and 13 as much higher. The largest fall was 25 kJ/mol. Of 925 searches of outer waters on ions that had several, 1 ended over 25 kJ/mol above their middle one, or the lower of two. Such a stray is left out, but wouldn't be noticed in a complex with a ligand, which nearly always has only one. In 189 reactions with no outer waters, ωB97M-V/def2-QZVPPD was 2.9 kJ/mol from the main method on average (4.2% of their free energies' mean size). In 189 reactions with no outer waters, ωB97M-V by Psi4 was 0.9 kJ/mol from the main method on average (1.3% of their free energies' mean size).", "runs": "The runs below include those on rival forms, whose warnings needn't apply to the forms that are used."}, "results": [{"model": "with 12 outer waters", "equation": "[SiF₃(OH)₂]⁻ + HF ⇌ [SiF₄(OH)(H₂O)]⁻", "known_error": "We found too few measured constants of this sort to check it. As a rough guide, this is the check of our binding constants. Against 553 binding constants that were measured, or follow from measured constants, ωB97M-V's values with 12 outer waters were 2.5 powers of ten off on average (50% of their mean size), with a mean error of +1.8.", "scatter": "Independent searches of one solute's outer waters scatter by about 6 kJ/mol, which here is a standard deviation of about 1.5 in the value.", "log₁₀ K of exchange": {"ωB97M-V": 3.7, "PBE0-D3(BJ)": 2.0, "r²SCAN-D4": 3.1}, "agreement": "The 3 methods agree in sign, and span 1.7, or 46% of ωB97M-V's value. They share the structures and the model of the water, whose errors aren't in that spread."}, {"model": "with no outer waters", "equation": "[SiF₃(OH)₂]⁻ + HF ⇌ [SiF₄(OH)]⁻ + H₂O", "known_error": "We found too few measured constants of this sort to check it. As a rough guide, this is the check of our binding constants. Against 553 binding constants that were measured, or follow from measured constants, ωB97M-V's values with no outer waters were 9.3 powers of ten off on average (185% of their mean size), with a mean error of +9.3.", "log₁₀ K of exchange": {"ωB97M-V": 6.8, "PBE0-D3(BJ)": 6.7, "r²SCAN-D4": 7.2, "LC-ωPBE-D3(BJ)": 6.7, "CCSD(T)": 7.0}, "agreement": "The 5 methods agree in sign, and span 0.5, or 7% of ωB97M-V's value. They share the structures and the model of the water, whose errors aren't in that spread.", "in_another_continuum": {"ωB97M-V in C-PCM": 6.6}}], "free_energy's_parts_kJ_per_mol": {"ωB97M-V energy in a vacuum": -53.3, "ωB97M-V SMD solvation": 7.0, "B3LYP-D4 nuclear motion, with spin and symmetry": 7.5, "total with no outer waters": -38.9, "ωB97M-V change to the model with outer waters": 17.7, "total with 12 outer waters": -21.2}, "species": [{"species": "[SiF₃(OH)₂]⁻", "spin": "singlet", "coordination_number": 5, "shape": "trigonal bipyramidal", "opposite_each_other": ["F and F"], "bonds_to_the_centre": [{"donor": "F", "B3LYP-D4_lengths_Å": [1.648, 1.694, 1.728], "ωB97M-V_bond_orders": [0.57, 0.5, 0.48]}, {"donor": "OH", "B3LYP-D4_lengths_Å": [1.672, 1.672], "ωB97M-V_bond_orders": [0.7, 0.7]}], "ωB97M-V_charges_e": {"Si": 2.0, "F, on average": -0.65, "OH, on average": -0.53}, "most_positive_proton": {"on": "O", "ωB97M-V_charge_e": 0.406, "B3LYP-D4_bond_length_Å": 0.968}, "ωB97M-V_levels_eV": {"highest filled": -11.315, "lowest empty": 0.819}, "ωB97M-V_dipole_D": 3.74, "ωB97M-V_SMD_solvation_energy_kJ_per_mol": -257.2, "CCSD_T1_diagnostic": 0.0117, "B3LYP-D4_zero_point_energy_kJ_per_mol": 97.9, "symmetry_number": 2, "searched": {"relaxations by the learned potential": 352, "constitutions ranked by DFT": 7, "forms that DFT began to relax": 5}, "its_clusters_with_outer_waters": [{"hydrogen_bonds_given_to_the_outer_waters": 2, "hydrogen_bonds_taken_from_them": 5, "ωB97M-V_charge_on_them_e": -0.14, "B3LYP-D4_bonds_to_the_centre_Å": {"F": [1.655, 1.706, 1.733], "OH": [1.658, 1.659]}, "ωB97M-V_chemical_potential_less_that_with_no_outer_waters_kJ_per_mol": 5.3}]}, {"species": "HF", "spin": "singlet", "most_positive_proton": {"on": "F", "ωB97M-V_charge_e": 0.511, "B3LYP-D4_bond_length_Å": 0.936}, "ωB97M-V_most_negative_donor's_charge_e": -0.51, "ωB97M-V_levels_eV": {"highest filled": -14.327, "lowest empty": 2.126}, "ωB97M-V_dipole_D": 2.17, "ωB97M-V_SMD_solvation_energy_kJ_per_mol": -17.9, "CCSD_T1_diagnostic": 0.01, "B3LYP-D4_zero_point_energy_kJ_per_mol": 23.4, "symmetry_number": 1, "searched": {"relaxations by the learned potential": 88, "constitutions ranked by DFT": 1, "forms that DFT began to relax": 1}, "its_clusters_with_outer_waters": [{"hydrogen_bonds_given_to_the_outer_waters": 1, "hydrogen_bonds_taken_from_them": 2, "ωB97M-V_charge_on_them_e": 0.17, "ωB97M-V_chemical_potential_less_that_with_no_outer_waters_kJ_per_mol": -12.1}, {"hydrogen_bonds_given_to_the_outer_waters": 1, "hydrogen_bonds_taken_from_them": 1, "ωB97M-V_charge_on_them_e": 0.16, "ωB97M-V_chemical_potential_less_that_with_no_outer_waters_kJ_per_mol": -9.1}, {"hydrogen_bonds_given_to_the_outer_waters": 1, "hydrogen_bonds_taken_from_them": 2, "ωB97M-V_charge_on_them_e": 0.17, "ωB97M-V_chemical_potential_less_that_with_no_outer_waters_kJ_per_mol": -8.6}]}, {"species": "[SiF₄(OH)]⁻", "spin": "singlet", "coordination_number": 5, "shape": "trigonal bipyramidal", "opposite_each_other": ["F and F"], "bonds_to_the_centre": [{"donor": "F", "B3LYP-D4_lengths_Å": [1.641, 1.641, 1.688, 1.703], "ωB97M-V_bond_orders": [0.58, 0.58, 0.52, 0.51]}, {"donor": "OH", "B3LYP-D4_lengths_Å": [1.662], "ωB97M-V_bond_orders": [0.72]}], "ωB97M-V_charges_e": {"Si": 2.05, "F, on average": -0.63, "OH": -0.52}, "most_positive_proton": {"on": "O", "ωB97M-V_charge_e": 0.41, "B3LYP-D4_bond_length_Å": 0.968}, "ωB97M-V_levels_eV": {"highest filled": -11.785, "lowest empty": 0.856}, "ωB97M-V_dipole_D": 2.3, "ωB97M-V_SMD_solvation_energy_kJ_per_mol": -237.4, "CCSD_T1_diagnostic": 0.0115, "B3LYP-D4_zero_point_energy_kJ_per_mol": 66.9, "symmetry_number": 2, "searched": {"relaxations by the learned potential": 352, "constitutions ranked by DFT": 6, "forms that DFT began to relax": 6}, "other_forms": [{"form": "[SiF₄(OH)(H₂O)]⁻", "spin": "singlet", "shape": "octahedral", "donors": {"F": 4, "OH": 1, "H₂O": 1}, "free_energy_above_it_with_no_outer_waters_kJ_per_mol": {"ωB97M-V": 28.2, "PBE0-D3(BJ)": 34.2, "r²SCAN-D4": 28.1, "LC-ωPBE-D3(BJ)": 32.6}}], "B3LYP-D4_harmonic_wavenumbers_cm⁻¹": "152 155 396 401 418 424 441 485 488 683 702 808 865 960 3814", "B3LYP-D4_atoms_Å": "Si 0.000 0.000 0.000; F -1.495 0.677 -0.034; F -0.437 -0.978 -1.324; F 1.143 0.719 -0.933; F 0.420 1.014 1.283; O 0.342 -1.326 0.942; H 0.203 -2.172 0.491", "forms_compared_with_outer_waters": {"about": "Each is from its own search, and as DFT left it. Their free energies are by ωB97M-V and the learned potential's vibrations, and are unsure by about 10 kJ/mol. ", "forms": [{"form": "[SiF₄(OH)(H₂O)]⁻", "spin": "singlet", "shape": "octahedral", "donors": {"F": 4, "OH": 1, "H₂O": 1}, "free_energy_kJ_per_mol": 0}, {"form": "[SiF₄(OH)]⁻", "spin": "singlet", "shape": "trigonal bipyramidal", "donors": {"F": 4, "OH": 1}, "free_energy_kJ_per_mol": 11}]}, "its_clusters_with_outer_waters": [{"its_form_in_this_cluster": {"form": "[SiF₄(OH)(H₂O)]⁻", "spin": "singlet", "shape": "octahedral", "donors": {"F": 4, "OH": 1, "H₂O": 1}}, "hydrogen_bonds_given_to_the_outer_waters": 3, "hydrogen_bonds_taken_from_them": 5, "ωB97M-V_charge_on_them_e": -0.05, "B3LYP-D4_bonds_to_the_centre_Å": {"F": [1.703, 1.712, 1.714, 1.718], "OH": [1.718], "H₂O": [1.87]}, "ωB97M-V_chemical_potential_less_that_with_no_outer_waters_kJ_per_mol": 4.0}], "the_first_cluster's_B3LYP-D4_atoms_Å": "Si 0.000 0.000 0.000; F 1.138 1.221 0.411; F 1.131 -0.599 -1.137; F -1.087 -1.235 -0.481; F 0.635 -1.027 1.202; O -1.191 0.687 1.030; O -0.620 1.092 -1.385; H -1.164 1.665 1.069; H -1.587 1.349 -1.426; H -0.337 0.983 -2.337; O -0.259 4.411 -1.486; H -0.070 5.362 -1.481; H 0.632 3.961 -1.495; O -3.798 0.134 1.022; H -2.808 0.263 0.999; H -4.006 -0.307 0.184; O -1.392 3.521 0.889; H -1.085 4.099 1.604; H -0.984 3.880 0.063; O -3.107 1.843 -1.905; H -2.811 2.513 -2.562; H -3.527 2.324 -1.152; O -1.690 3.471 -3.612; H -1.951 4.171 -4.228; H -1.159 3.911 -2.900; O -0.233 1.138 -4.021; H -0.755 1.971 -4.063; H -0.835 0.411 -4.324; O -4.066 2.864 0.451; H -3.167 3.177 0.700; H -4.084 1.924 0.748; O -1.874 -0.964 -4.594; H -2.409 -0.990 -3.759; H -2.521 -0.838 -5.305; O 2.375 0.939 -3.118; H 2.112 0.336 -2.395; H 1.536 1.042 -3.618; O 2.071 -3.286 0.637; H 1.554 -2.477 0.833; H 2.025 -3.807 1.453; O 2.077 3.077 -1.332; H 1.782 2.473 -0.618; H 2.248 2.452 -2.074; O -3.208 -0.909 -2.193; H -3.309 0.067 -2.132; H -2.465 -1.097 -1.583"}], "run_times": ["a search by a learned potential (OrbMol-v2, with a cheap continuum), with single points by B3LYP-D4 in C-PCM water in PySCF, 4 runs (2 to 11 atoms): 18 to 43 s each on 8 vCPUs (AMD EPYC, Intel Xeon).", "relaxation of the likeliest forms by B3LYP-D4 in C-PCM water, in PySCF, 5 runs (2 to 10 atoms): 16 to 94 s each on 4 vCPUs (AMD EPYC).", "a search by a learned potential (OrbMol-v2, with a cheap continuum), with single points and forces by B3LYP-D4 in C-PCM water in PySCF, 2 runs (10 to 11 atoms): 95 to 107 s each on 8 vCPUs (AMD EPYC).", "vibrations by B3LYP-D4 in C-PCM water, in PySCF, 5 runs (2 to 10 atoms): 5 to 169 s each on 4 vCPUs (AMD EPYC, Intel Xeon).", "def2-TZVPD single points in PySCF, in four functionals in SMD water, and in ωB97M-V also in C-PCM and a vacuum, 7 runs (2 to 10 atoms): 9 to 130 s each on 4 vCPUs (AMD EPYC).", "a search for forms with more bound waters by a learned potential (OrbMol-v2, with a cheap continuum), with single points by B3LYP-D4 in C-PCM water in PySCF, 2 runs (10 to 11 atoms): 17 to 22 s each on 8 vCPUs (AMD EPYC, Intel Xeon).", "a search of outer waters by a learned potential (OrbMol-v2, with a cheap continuum), 6 runs (38 to 46 atoms): 374 to 892 s each on 32 vCPUs (AMD EPYC, Intel Xeon).", "relaxation with outer waters by B3LYP-D4 in C-PCM water, in PySCF, 6 runs (38 to 46 atoms): 295 to 491 s each on 16 vCPUs (AMD EPYC, Intel Xeon).", "vibrations with outer waters by B3LYP-D4 in C-PCM water, in PySCF, 6 runs (38 to 46 atoms): 856 to 1,602 s each on 32 vCPUs (AMD EPYC, Intel Xeon).", "def2-TZVPD single points in PySCF, in three functionals in SMD water, 3 runs (43 to 46 atoms): 590 to 713 s each on 16 vCPUs (AMD EPYC).", "def2-TZVPD single points in PySCF, in three functionals in SMD water, 3 runs (38 atoms): 551 to 857 s each on 8 vCPUs (AMD EPYC, Intel Xeon)."]}